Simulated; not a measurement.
{"step": "H2O* → OH* + H*", "covered_by": "OH*, 8 in the cell, or 5.1 a nm²", "face": "IrSi(011)", "about": "Part of a network of reactions for the thermal atomic layer deposition of IrSi on itself. The slab was cut from the crystal at rev-vdW-DF2's lattice (a = 5.556, b = 3.295, c = 6.265 Å), and is 7.4 Å thick, with its lowest 50% of atoms held and Si outermost. In rev-vdW-DF2 it had the lowest surface energy, by only 1 to 3%, of 38 endings of 9 low-index faces that aren't polar, each in its smallest cell, at chemical potentials midway between those of the film's equilibria with its two neighbouring solids. In rev-vdW-DF2's tests of this slab with Cl, CO and an adatom, a finer k-mesh than the energies' moved an energy of adsorption by up to 0.03 eV (1.6%), and more held layers by 0.07 eV (4.1%), where the percentages are of those energies' mean size.", "method": "Plane-wave PAW DFT in our DFT code. rev-vdW-DF2 made the structures and vibrations, from starts that learned potentials proposed, and r²SCAN+rVV10, optB88-vdW and RPBE are single points on those structures. optB88-vdW is close kin to rev-vdW-DF2, so their agreement shows little. RPBE has no dispersion, so it binds large fragments too weakly, to the slab and to each other. A star marks what is adsorbed. Energies are electronic, with no zero-point energy unless they say so. PET-MAD ran with D3 dispersion. The slab is Ir48Si48, with its lowest 48 atoms held, in a cell of 1.57 nm² by 22.5 Å, with a dipole correction. Its k-mesh is 2×2 shifted for structures and 2×2 shifted for energies, which are extrapolated from a Gaussian smearing of 0.2 eV. Each energy had a search for lower electronic states. rev-vdW-DF2's also tested for a magnet, and the other methods have spin only where it found one. In a bond or a structure the slab's atoms are marked (s) and the layer's (l), and z is from the slab's highest atom under the layer alone. Atoms count as bonded within 1.22 times the sum of their covalent radii plus 0.1 Å, and hollows of different stacking aren't told apart. Wavenumbers are with the slab held still, so by the reduced mass the stretch of a bond to one of its atoms is too low, by up to about half where that atom is much the lighter. The layer is held still too, so the stretch of a heavy atom's bond to one of its light atoms can be several times too low. The layer's copies are spectators, and whatever the equation names is added to them. Every structure has that same count, which stay whole on the slab but are arranged anew, and its energy is taken against the layer alone, as its own search arranged it, which needn't be the lowest way. What is added can squeeze the spectators into the rest of a small cell, which can cost more than on a wide face at this coverage. Only a metal atom that is added, bare or in a complex, may bond to spectators, and not if one of its ligands is their like. Any other bond to one counts as another species, and so as another step. Whether such a layer would form, or last at a process's temperature, isn't tested here. Each reactant and product is at its lowest found, in a cell of its own with the whole layer.", "the_layer_alone_in_rev-vdW-DF2": {"copies_by_their_bonds": {"O to 1 Si": 8}}, "search": "The learned potential PET-MAD began 18 scans and 40 guesses with the bonds half made, tried tops in 64 further arrangements of the spectators, and refined the lowest. DFT tried 3 of its lowest paths, and a lower one may exist. Moves between sites, of the spectators too, are taken to be faster than the step.", "known_errors": ["Against 15 barriers of small molecules on Ru, Rh, Ir and NiAl, derived from measurements (three are those of functionals that match molecular beams, one of them RPBE), the mean absolute error was 0.41 eV (46% of the mean size) in rev-vdW-DF2, 0.50 (55%) in r²SCAN+rVV10, 0.35 (39%) in optB88-vdW and 0.16 (18%) in RPBE. On average rev-vdW-DF2 put the 7 from the gas 0.56 eV (77%) too low, the 5 splittings on the surface 0.29 eV (31%) too low and the 3 recombinations 0.28 eV (22%) too high. In rev-vdW-DF2, 29 differences between them of over 0.2 eV (0.87 on average) were 58% off, and 86% had the right sign. So rev-vdW-DF2 missed our pass mark (0.2 eV and 25%, with differences under 50% off and 85% right in sign). RPBE met it. Trends between faces are barely tested. No measured case had a halogen, a precursor or a large ligand, or was on Mo or a silicide.", "That check is of clean faces. Among spectators only two values were checked, water's binding among O on Ru and CO's barrier to burning among O on Rh (with 0.44 of a layer, against the measured 0.5), and the mean absolute error was 0.18 eV (20% of the mean size) in rev-vdW-DF2, 0.33 (37%) in r²SCAN+rVV10, 0.18 (21%) in optB88-vdW and 0.27 (30%) in RPBE. These are too few for a pass.", "A lower arrangement may exist. A fragment that is no step's reactant has seldom had such a start.", "Of 161 random states and tops on covered faces, a search twice as long from another seed found one lower by over 0.1 eV for 29 (18%), by 1.12 eV at most, and only a higher one for 25. It found one for 1 of the 2 that had none.", "In 14 random cases with no spin in the narrower cells, VASP's r²SCAN+rVV10 gave the saddles' heights over their two ends within 0.008 eV of this program's on average (1.0% of their mean size), and 0.04 eV at worst."], "outcome": "The top is a saddle that was converged on DFT's forces, with a negative curvature along its mode. DFT relaxations from its two sides gave the structures before and after it. Those could stop at 0.05 eV/Å, so either may be a shelf and no true minimum.", "top_above_the_reactants_eV": {"covered": {"rev-vdW-DF2": 1.02, "r²SCAN+rVV10": 1.04, "optB88-vdW": 1.07, "RPBE": 1.14, "range": "0.12 eV, 11% of their mean size (0.05 eV without RPBE)"}, "clean": {"rev-vdW-DF2": 0.21, "r²SCAN+rVV10": 0.21, "optB88-vdW": 0.25, "RPBE": 0.28}}, "top_above_the_free_molecule_eV": {"covered": {"rev-vdW-DF2": 0.32, "r²SCAN+rVV10": 0.25, "optB88-vdW": 0.34, "RPBE": 0.95, "range": "0.70 eV, 151% of their mean size (0.09 eV without RPBE)", "signs": "agree"}, "clean": {"rev-vdW-DF2": -0.51, "r²SCAN+rVV10": -0.71, "optB88-vdW": -0.43, "RPBE": -0.05}}, "top_above_the_products_eV": {"covered": {"rev-vdW-DF2": 0.97, "r²SCAN+rVV10": 1.15, "optB88-vdW": 0.99, "RPBE": 0.89, "range": "0.26 eV, 26% of their mean size (0.18 eV without RPBE)"}, "clean": {"rev-vdW-DF2": 1.1, "r²SCAN+rVV10": 1.25, "optB88-vdW": 1.16, "RPBE": 1.15}}, "reaction_energy_eV": {"covered": {"rev-vdW-DF2": 0.06, "r²SCAN+rVV10": -0.11, "optB88-vdW": 0.09, "RPBE": 0.25, "range": "0.36 eV, 282% of their mean size (0.20 eV without RPBE)", "signs": "differ"}, "clean": {"rev-vdW-DF2": -0.89, "r²SCAN+rVV10": -1.04, "optB88-vdW": -0.91, "RPBE": -0.87}}, "rise_of_the_top_from_the_clean_face_eV": {"rev-vdW-DF2": 0.83, "r²SCAN+rVV10": 0.96, "optB88-vdW": 0.76, "RPBE": 1.0, "range": "0.24 eV, 27% of their mean size (0.20 eV without RPBE)", "signs": "agree"}, "rates": {"about": "By transition-state theory, at kT/h over the highest in free energy of the top and the two sides, with no tunnelling, diffusion or count of equivalent paths. Where two fragments meet, a constant is per site, and is to be multiplied by both coverages. The adsorbate's atoms vibrate harmonically on a rigid slab, with imaginary modes and those under 50 cm⁻¹ raised to that, which understates the entropy of what is loosely bound. They leave out the layer's own vibrations and the entropy of its arrangements.", "°C": [200, 300, 400], "forward": {"rev-vdW-DF2_zero_point_change_to_the_top_eV": -0.18, "rev-vdW-DF2_prefactor_over_the_top_at_300_°C_per_s": "3.4e+12", "log10_rate_constant_per_s": {"rev-vdW-DF2": [3.5, 5.1, 6.3], "r²SCAN+rVV10": [3.3, 5.0, 6.2], "optB88-vdW": [3.0, 4.7, 5.9], "RPBE": [2.3, 4.1, 5.4], "range": [1.2, 1.0, 0.9], "range_without_RPBE": [0.5, 0.4, 0.4]}}, "backward": {"rev-vdW-DF2_zero_point_change_to_the_top_eV": -0.08, "rev-vdW-DF2_prefactor_over_the_top_at_300_°C_per_s": "7.0e+12", "log10_rate_constant_per_s": {"rev-vdW-DF2": [3.3, 5.1, 6.3], "r²SCAN+rVV10": [1.4, 3.5, 4.9], "optB88-vdW": [3.1, 4.9, 6.1], "RPBE": [4.1, 5.7, 6.8], "range": [2.7, 2.2, 1.9], "range_without_RPBE": [1.9, 1.6, 1.4]}}, "from_the_gas": {"about": "Of an ideal gas that is trapped at every collision, and then either leaves or takes this step, on 15 sites a nm². It assumes a free way to where the path begins, which may be a ready hole in the layer, so the real chance may be orders of magnitude lower.", "collisions_per_site_and_s_at_10_Pa": [19000.0, 17000.0, 16000.0], "log10_chance_per_collision_if_the_way_in_is_free": {"rev-vdW-DF2": [-5.9, -5.4, -5.0], "r²SCAN+rVV10": [-5.2, -4.8, -4.5], "optB88-vdW": [-6.1, -5.6, -5.1], "RPBE": [-12.6, -10.9, -9.7], "range": [7.4, 6.1, 5.2], "range_without_RPBE": [0.9, 0.8, 0.6]}}}, "in_rev-vdW-DF2": {"apart": {"H2O*": "no bond to the slab", "H*": "H to 1 Ir", "OH*": "O to 1 Si"}, "along_the_path": {"before": {"eV_against_the_top_on_the_structures_mesh": -1.03, "parting_O1–H3_Å": 0.98, "bonded": "no bond to the slab"}, "top": {"eV_against_the_top_on_the_structures_mesh": 0.0, "parting_O1–H3_Å": 1.6, "bonded": "O to 1 Ir; H to 1 Ir"}, "after": {"eV_against_the_top_on_the_structures_mesh": -0.16, "parting_O1–H3_Å": 2.28, "bonded": "O to 1 Ir; H to 1 Ir"}}, "at_the_top": {"bonds_to_the_slab_Å": {"O1–Ir(s)": [2.22], "H3–Ir(s)": [1.69]}, "own_bonds_Å": {"O1–H2": 0.98}, "bader_charge_e": -0.32, "bader_charges_e": {"O1": -1.02, "H2": 0.54, "H3": 0.16}, "work_function_eV": {"the_layer_alone": 4.98, "with_it": 5.14}, "wavenumbers_cm-1": "434i 185 310 396 428 755 816 1423 3633", "to_the_nearest_spectators_Å": ["O1–H(l) 1.80", "H3–O(l) 2.68", "H3–O(l) 3.19"], "structure_Å": "O1 0.00 0.00 1.31; H2 -0.55 -0.71 1.69; H3 -0.98 0.99 0.51; Ir(s) 0.66 -0.53 -0.74; Ir(s) -1.42 1.41 -1.07; H(l) 1.61 0.55 1.91; O(l) -3.29 0.25 1.65; O(l) -2.02 3.78 1.63"}}, "notes": ["H2O* is bound differently on the clean face (O to 1 Si), so the two faces' values are of unlike states."], "run_times": ["a search for a fragment's layers with the learned potential PET-MAD (152 atoms): 7,914 s on 16 vCPUs (AMD EPYC).", "anneals by molecular dynamics, and relaxations with a learned potential, and not DFT (112 atoms): 119 s on one shared H100.", "relaxations with a learned potential, and not DFT (112 atoms): 2 s on one shared H100.", "rev-vdW-DF2 relaxation of a slab in our DFT code, 4 runs (112 atoms): 109 to 252 s each on 16 vCPUs (AMD EPYC).", "rev-vdW-DF2 single point on a slab in our DFT code, with a search for lower electronic states, 4 runs (112 to 115 atoms): 70 to 432 s each on 16 vCPUs (AMD EPYC, Intel Xeon).", "a search for a fragment's poses with the learned potential PET-MAD (99 atoms): 158 s on 16 vCPUs (AMD EPYC).", "a search for a step's saddles with the learned potential PET-MAD, 2 runs (99 to 115 atoms): 807 to 2,676 s each on 16 vCPUs (AMD EPYC).", "a search for a fragment's poses among spectators with the learned potential PET-MAD (115 atoms): 580 s on 16 vCPUs (Intel Xeon).", "rev-vdW-DF2 search for a saddle and its ends in our DFT code, with the learned potential PET-MAD choosing the steps (115 atoms): 2,408 s on 16 vCPUs (Intel Xeon).", "r²SCAN+rVV10 single point on a slab in our DFT code, with a search for lower electronic states, 2 runs (112 to 115 atoms): 144 to 152 s each on 16 vCPUs (AMD EPYC).", "optB88-vdW single point on a slab in our DFT code, with a search for lower electronic states, 2 runs (112 to 115 atoms): 41 to 56 s each on 16 vCPUs (AMD EPYC).", "RPBE single point on a slab in our DFT code, with a search for lower electronic states, 2 runs (112 to 115 atoms): 30 to 31 s each on 16 vCPUs (AMD EPYC).", "rev-vdW-DF2 force constants of an adsorbate by finite differences in our DFT code (115 atoms): 712 s on 16 vCPUs (Intel Xeon)."]}